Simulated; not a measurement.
{"formula": "ScBC", "space_group": "Immm", "property": "electric field gradients and quadrupole couplings", "method": {"name": "r²SCAN", "program": "dft", "known_error": "In our tests on 74 crystals, 83 quadrupole couplings of various elements lay typically 10% from the measured ones, and within 25% four times in five, though small ones can be far off."}, "notes": ["The gradients are for atoms at rest. Vzz is the tensor's principal value of largest size. A coupling is the size of eQVzz/h, for the isotope's tabulated quadrupole moment Q (Stone, IAEA, INDC(NDS)-0833, 2021)."], "caution": "Some of these results are doubtful; see the notes after them.", "structure": {"cell": {"a": 2.91, "b": 5.058, "c": 7.344}, "sites": [["Sc", "4i", 0, 0, 0.252], ["B", "4g", 0, 0.3238, 0], ["C", "4h", 0, 0.3432, 0.5]], "relaxed_in": "r²SCAN", "starting_structure": "a calculated one from the Alexandria database"}, "values": {"sites": {"Sc": {"Vzz_1e21_V_per_m2": -0.81, "asymmetry": 0.77, "isotope": "45Sc", "quadrupole_coupling_size_MHz": 4.3, "highest_NQR_line_MHz": 0.863}, "B": {"Vzz_1e21_V_per_m2": 0.42, "asymmetry": 0.3, "Vzz_axis": "along a", "isotope": "11B", "quadrupole_coupling_size_MHz": 0.408, "highest_NQR_line_MHz": 0.207}, "C": {"Vzz_1e21_V_per_m2": 1.3, "asymmetry": 0.01}}}, "ground_state": {"method": "r²SCAN", "program": "dft", "energy_above_hull_meV_per_atom": 123, "magnetic_order": "none"}, "notes_on_the_results": {"notes": ["By Löwdin's projections, B's p orbital along the axis of Vzz holds 0.77 electrons, and the two across it 0.91 each on average. These counts move charge from anions to cations, so they compare only between sites with like neighbours, and to about 0.03 electron. In our tests an imbalance of under 0.2 electron followed the gradient poorly.", "At Sc and C, a coarser mesh of k-points may change the gradient by up to a quarter, or by 0.04 × 10²¹ V/m² where it is small.", "The remaining notes are on the crystal's structure and ground state.", "Another structure of this formula, one from the Materials Project in space group P6_3/mmc, lies 78 meV per atom below the crystal."]}, "run_times": {"this_property": ["r²SCAN single point with electric field gradients (6 atoms, 7,200 k-points): 12 s on 16 vCPUs (Intel Xeon).", "r²SCAN single point with electric field gradients (6 atoms, 3,600 k-points): 21 s on 4 vCPUs (Intel Xeon).", "r²SCAN single point (6 atoms, 1,728 k-points): 18 s on 4 vCPUs (Intel Xeon).", "Together these used 5.8 vCPU-minutes."]}}